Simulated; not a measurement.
{"formula": "NaMnBi", "space_group": "P4/nmm", "property": "magnetic ground state among collinear orders", "method": {"name": "r²SCAN+rVV10", "program": "dft", "known_error": "On insulators without a U in our tests, it told rightly whether a magnet has a net moment or is an antiferromagnet in 124 of 135, missed measured ordered moments by 0.4 μB on average, and gave an order to 9 of 22 that really have none. Its competing phases and elements may have used any of our builds. Put on one zero, their energies agreed within 0.13 meV per atom in nine of ten, but about one magnetic run in fifty ended in another state."}, "notes": ["The moments are spins alone, and a site's is that within a sphere whose radius is about 0.4 of its atom's shortest bond.", "The values with spin–orbit coupling rest on a further run, with no atom moved and the spins started along c. All the others leave it out.", "The ground state's two gaps alone don't show whether spin–orbit coupling has inverted the bands.", "Without spin–orbit coupling, the gap in r²SCAN+rVV10 of a compound of Pb, Bi or Po can be far wider than the real one, as it is in PbTe and Bi₂Te₃.", "With spin–orbit coupling a gap in r²SCAN+rVV10 is usually too narrow, unless the bands are inverted, so it needn't be nearer the real one than the gap without."], "caution": "Some of these results are doubtful; see the notes after them.", "structure": {"origin_choice": 2, "cell": {"a": 4.504, "c": 7.603}, "sites": [["Na", "2c", 0.25, 0.25, 0.3432], ["Mn", "2a", 0.75, 0.25, 0], ["Bi", "2c", 0.25, 0.25, 0.7712]], "relaxed_in": "r²SCAN+rVV10", "starting_structure": "a calculated one from the Materials Project"}, "values": {"magnetic_order": "antiferromagnetic", "kind_of_order_is_decided_in_this_method": true, "net_moment_μB_per_formula_unit": 0.0, "site_moments_μB": {"Mn": [4.25, -4.25]}, "with_spin_orbit": {"sizes_of_spin_moments_μB": {"Mn": 4.25}}, "without_it_on_the_same_k_points": {"sizes_of_spin_moments_μB": {"Mn": 4.25}}, "list_of_orders": [{"order": "the ground state's order (spins opposed in all of the Mn–Mn pairs at 3.22 Å, none at 4.56 Å and none at 7.68 Å)", "energy_meV_per_magnetic_atom": -277}, {"order": "spins opposed in all of the Mn–Mn pairs at 3.22 Å, none at 4.56 Å and all at 7.68 Å", "energy_meV_per_magnetic_atom": -276}, {"order": "spins opposed in half of the Mn–Mn pairs at 3.22 Å, all at 4.56 Å and all at 7.68 Å", "energy_meV_per_magnetic_atom": -200}, {"order": "spins opposed in half of the Mn–Mn pairs at 3.22 Å, all at 4.56 Å and none at 7.68 Å", "energy_meV_per_magnetic_atom": -198}, {"order": "parallel spins", "energy_meV_per_magnetic_atom": 0}]}, "measured": ["The measured ordered moment of its Mn atoms is 4.5 ± 0.1 μB, at 16 K, by neutron diffraction (assessed by Schucht et al., Zeitschrift für anorganische und allgemeine Chemie, 1999). The order that was measured isn't listed here, so this moment says nothing for or against the calculated order.", "An ordered moment that is measured by neutrons includes the orbital part, and in an antiferromagnet is lowered by zero-point fluctuations of the spins, while a calculated one is the spin within a sphere."], "ground_state": {"method": "r²SCAN+rVV10", "program": "dft", "energy_above_hull_meV_per_atom": 0}, "notes_on_the_results": {"notes": ["By their coarse meshes of k-points, the list's energies can be several meV off.", "Spins are opposed in all of the Mn–Mn pairs at 3.18 Å and in none at 4.50 Å. The spins form alternating (100) layers, 2.3 Å apart.", "This is the lowest state found from eight collinear starts. The list's distances and energies, per Mn, are from rougher runs with fewer k-points, on the structure relaxed from parallel spins. With the two compared states relaxed and with the full k-points, this state lies 292 meV per Mn below parallel spins. The list leaves out further states, from −167 up. In the list, the state at 0 is a metal."]}}